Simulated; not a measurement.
{"formula": "MgAu8In2", "space_group": "C2/m", "property": "optical response and colour of a metal", "method": {"name": "r²SCAN", "program": "dft", "known_error": "In our tests on 21 metals, its reflectance near 633 nm missed the measured one by 4 percentage points in the median, but by 19 to 28 in copper, TiN and AuAl₂, and in an earlier test by 38 in VN."}, "notes": ["The spectrum is that of independent particles, without local fields or spin–orbit coupling. The free electrons' damping isn't calculated, but taken as 0.1 eV. The transitions between bands are smeared by 0.1 eV, and their lifetimes, which would smooth peaks and dips, are left out.", "A reflectance is a flat surface's at normal incidence, and the colour is that of its mirror reflection in daylight. They and ε are means over polarisations. The film is free-standing and has that mean ε, and the sunlight is AM1.5G. The sphere is far smaller than the wavelength, and a value for a range is a mean over photon energy.", "r²SCAN puts the filled d bands of Au too high, so any transitions from them begin too low, in a true metal by some tenths of an eV.", "The lowest plasmon is taken as the first energy at which ε₁ rises through zero with an ε₂ under 2, or under 5 if that zero is sharp."], "values": {"unscreened_plasma_energy_of_free_electrons_eV": 6.5, "least_unscreened_plasma_energy_over_polarisations_eV": 5.75, "polarisation_of_plasmon_and_onset": "in the direction in which the crystal conducts best", "lowest_plasmon_eV": null, "interband_onset_eV": null, "reflectance_percent": {"450 nm": 68, "550 nm": 75, "633 nm": 78, "650 nm": 78}, "permittivity_at_633_nm": {"ε1": -20, "ε2": 15}, "interband_ε2": {"0.5 eV": 118, "0.75 eV": 74, "1 eV": 44, "1.25 eV": 28, "1.5 eV": 23, "2 eV": 14, "3 eV": 7.0, "5 eV": 4.3}, "plasmonic_quality_−ε1/ε2_at_633_nm": 1.3, "colour_CIELAB": {"L*": 89, "a*": 0, "b*": 5, "C*": 5}, "sunlight_absorbed_by_an_opaque_piece_percent": 22, "daylight_through_a_10_nm_film_percent": 27, "width_of_hyperbolic_range_eV": 0.0, "absorption_of_a_small_sphere_in_water_um2_per_um3": {"400 to 700 nm": 18, "700 to 1350 nm": 2.4}, "mean_interband_ε2_from_800_to_2500_nm": 52}, "structure": {"cell": {"a": 15.441, "b": 4.073, "c": 6.705, "beta": 107.86}, "sites": [["Mg", "2a", 0, 0, 0], ["Au", "4i", 0.0885, 0, 0.4481], ["Au", "4i", 0.1727, 0, 0.9194], ["Au", "4i", 0.3588, 0, 0.8], ["Au", "4i", 0.4603, 0, 0.2566], ["In", "4i", 0.2845, 0, 0.3437]], "relaxed_in": "r²SCAN", "starting_structure": "a calculated one from the Alexandria database"}, "ground_state": {"method": "r²SCAN", "program": "dft", "energy_above_hull_meV_per_atom": 24, "magnetic_order": "none"}, "notes_on_the_results": {"notes": ["The free electrons' plasma energy is 6.50 eV (7.1 at 39° from a, 6.5 along b and 5.8 at 21° from c). The plasmon is given for light polarised in the direction in which the crystal conducts best. That polarisation's ε₁ first rises through zero at 5.90 eV, but with an ε₂ of 4.3 that is too damped to count as a plasmon. With such a loss a zero counts only if its width is under a fifth of its energy, and this one's width is more than that energy. That polarisation has no plasmon up to 22 eV.", "For light polarised in the direction in which the crystal conducts best, the ε₂ of the transitions between bands is already over 1 at 0.3 eV, the lowest energy that is looked at, so no onset is given.", "The absorption of a small sphere of it in water has no strong, clear peak between 0.5 and 5 eV, but rises to 88 μm² per μm³ by 5 eV. The sphere's plasmon needs ε₁ near −3.5 and a small ε₂.", "From 5.78 eV to 6.10 eV, ε₁ is negative for one polarisation and positive for another. But to count as hyperbolic it has to be larger in size than ε₂ in both, and no such range is 0.05 eV wide. Within that stretch it comes nearest at 6.02 eV, where ε is −0.29 + 4.3i at 28° from c and 0.02 + 4.4i at 46° from a.", "The remaining notes are on the crystal's structure and ground state.", "Another structure of this formula, one from Alexandria in space group Immm, lies 11 meV per atom below the crystal."]}, "run_times": {"this_property": ["r²SCAN single point with independent-particle optics (11 atoms, 360 k-points, 180-point k-mesh for the optics, 155 bands, k·p interpolation between the k-points): 2.9 min on 16 vCPUs (Intel Xeon)."]}}